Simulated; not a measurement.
{"formula": "Y6As2PS3", "space_group": "C2/m", "property": "orbital make-up of the electronic states", "method": {"name": "r²SCAN, with Löwdin's projections of the states", "program": "our DFT code", "known_error": "In our tests on 61 crystals, our DFT code and VASP agreed within 0.05 eV on a centre and 1 point on a share nine times in ten, but another choice of orbitals often changes a share by 10 to 60% of itself, and typically moves a centre by 0.1 eV, or by 0.3 for an early metal's d and 0.7 for a metal's p."}, "notes": ["Our DFT code projects the states on free atoms' orbitals, made orthogonal by Löwdin's method, and our own script averages over energy, so counts and shares are approximate.", "A shell's centre is the mean energy of the middle 80% of its filled states, over all its element's atoms, and its marks are the means around their 10% and 90% points. Its count includes its share of the bonds, so a formally empty shell has one too.", "Energies are from the Fermi level, and states are counted down to −17 eV. A shell may have gaps between its marks, so its centre is a mean and needn't be a level. Weight in a distant band can pull a mark far out, and the centre too.", "Densities of states are of both spins, and are converged to about 5%, except beside narrow peaks and in dips. Those at the Fermi level are averaged over about 0.1 eV, so beside a steep edge they take in its tail.", "The rest of the states lies in shells that aren't named, such as most elements' outer s, or in no orbital, as between the atoms. Most metals' empty p shells aren't projected on, so their neighbours' counts and shares take in part of that weight.", "The d shell of Y is wide enough to take in part of the neighbours' states, so its weight in the filled states and at the Fermi level can be too high."], "values": {"filled_shells": {"Y 4d": {"electrons_per_atom": 2.0, "centre_eV": null, "lower_mark_eV": null, "upper_mark_eV": -0.5}, "As 4s": {"electrons_per_atom": 1.5, "centre_eV": -11.45, "lower_mark_eV": -11.7, "upper_mark_eV": -10.9}, "As 4p": {"electrons_per_atom": 3.9, "centre_eV": -3.28, "lower_mark_eV": -4.6, "upper_mark_eV": -2.5}, "P 3p": {"electrons_per_atom": 4.0, "centre_eV": -3.45, "lower_mark_eV": -4.6, "upper_mark_eV": -2.7}, "S 3p": {"electrons_per_atom": 4.7, "centre_eV": -5.26, "lower_mark_eV": -6.1, "upper_mark_eV": -4.0}}, "states_at_the_fermi_level_per_eV_per_atom": 0.32, "mean_states_per_eV_per_atom_in_ranges_from_the_fermi_level": {"−1.5 to 0 eV": 0.16, "−0.3 to 0 eV": 0.28, "0 to 0.3 eV": 0.31, "0 to 1.5 eV": 0.49}, "shares_at_the_fermi_level_percent": {"Y 4d": 82, "S 3p": 5, "As 4p": 4, "P 3p": 2, "the rest": 6}, "states_at_the_fermi_level_per_eV_per_atom_of_its_element": {"Y 4d": 0.52, "As 4s": 0.004, "As 4p": 0.085, "P 3p": 0.065, "S 3p": 0.069}}, "structure": {"cell": {"a": 17.434, "b": 4.005, "c": 7.994, "beta": 103.05}, "sites": [["Y", "4i", 0.1636, 0, 0.0807], ["Y", "4i", 0.1662, 0, 0.5837], ["Y", "4i", 0.4996, 0, 0.2417], ["As", "4i", 0.3334, 0, 0.6667], ["P", "2a", 0, 0, 0], ["S", "2c", 0, 0, 0.5], ["S", "4i", 0.3327, 0, 0.1666]], "relaxed_in": "r²SCAN", "starting_structure": "a calculated one from the Alexandria database"}, "ground_state": {"method": "r²SCAN", "program": "our DFT code", "energy_above_hull_meV_per_atom": 7, "magnetic_order": "none"}, "notes_on_the_results": {"notes": ["Part of Y 4d lies far down, among the s bands, which pull its lower mark down to −10.3 eV, and can pull its centre too, which comes out at −3.94 eV, so neither is given as a value.", "Within 1.5 eV of the Fermi level the density of states, per eV and atom and averaged over about 0.1 eV, is highest (0.71) at the upper end of that range. Within 1.5 eV of the Fermi level it is lowest (0.034) at the lower end of that range."]}, "run_times": {"this_property": ["Our DFT code, r²SCAN single point with density of states (12 atoms, 405 k-points, 2,601-point k-mesh for the density of states): 90 s on 16 vCPUs (AMD EPYC)."]}}